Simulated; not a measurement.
{"formula": "CsHg2", "space_group": "Imma", "property": "relaxed structure and formation energy", "method": {"name": "r²SCAN", "program": "our DFT code", "known_error": "On alloys and other crystals with few anions or none in our tests, it missed measured formation enthalpies by 0.05 eV per atom and volumes by 1.5% on average. Its competing phases and elements may have used one too. Put on one zero, their energies agreed within 0.13 meV per atom in nine of ten, but about one magnetic run in fifty ended in another state."}, "notes": ["A learned potential took the relaxation's first steps, and DFT finished it. No distortion of lower symmetry was looked for, except any that an order of spins or orbitals brings, so the crystal may be unstable against one.", "The values with spin–orbit coupling rest on a further run, with no atom moved. All the others leave it out.", "The hull is built from a list of measured and predicted phases of these elements, in the same method. Most of those were relaxed by a learned potential and then loosely by DFT, which in a few left the potential's cell as it was.", "The states at the Fermi level are averaged over about 0.1 eV.", "The formation energy is relative to bcc Cs and solid Hg."], "values": {"formation_energy_eV_per_atom": -0.291, "energy_above_hull_meV_per_atom": 0, "cohesive_energy_eV_per_atom": 0.83, "band_gap_eV": 0.0, "states_at_fermi_level_per_eV_per_atom": 0.65, "unenhanced_sommerfeld_coefficient_mJ_per_K2_per_mol_of_atoms": 1.53, "density_g_per_cm3": 7.71, "volume_Å3_per_atom": 38.32, "magnetic_order": "none", "formation_energy_with_spin_orbit_eV_per_atom": -0.294, "band_gap_with_spin_orbit_eV": 0.0, "states_at_fermi_level_with_spin_orbit_per_eV_per_atom": 0.64, "dimensions_of_bonding": 3, "is_polar": false, "nearest_neighbours_Å": {"Hg–Hg": 3.12, "Cs–Hg": 3.8}, "neighbours": {"Cs": "12 Hg at 3.80 to 4.12 Å and 4 Cs (2 at 4.50 and 2 at 4.57 Å)", "Hg": "4 Hg (1 at 3.12, 2 at 3.20 and 1 at 3.38 Å) and 6 Cs at 3.80 to 4.12 Å"}, "lowest_mixture_of_other_formulas": [{"formula": "Cs3Hg5", "space_group": "Cmcm", "share_of_atoms": 0.533, "formation_energy_eV_per_atom": -0.28, "structure_is_by_analogy": true}, {"formula": "Cs2Hg5", "space_group": "C2/m", "share_of_atoms": 0.467, "formation_energy_eV_per_atom": -0.268, "structure_is_from": "Alexandria"}], "energy_above_that_mixture_meV_per_atom": -17}, "structure": {"cell": {"a": 5.642, "b": 8.744, "c": 9.32}, "sites": [["Cs", "4e", 0, 0.25, 0.0572], ["Hg", "8h", 0, 0.0716, 0.6686]], "relaxed_in": "r²SCAN", "before_relaxation": {"source": "a calculated one from the Materials Project", "space_group": "Imma", "cell": {"a": 5.525, "b": 8.871, "c": 9.541}, "sites": [["Cs", "4e", 0, 0.25, 0.0586], ["Hg", "8h", 0, 0.0707, 0.6667]]}}, "measured": ["The measured melting point is 481 K (quoted by Antoine, NASA Technical Note D-5577, 1969)."], "notes_on_the_results": {"notes": ["An estimate puts this formula's other structure higher. It rests on a stored DFT result in VASP's r²SCAN, shifted by a fit to the scale of our DFT code's r²SCAN. Only the shift depends on a structure that a learned potential relaxed. The nearest is in space group P6/mmm, and is estimated to lie about 20 meV per atom higher.", "The relaxed crystal is itself among the listed phases, one from the Materials Project, and the Materials Project or the COD lists a sample in its space group.", "No lower state came from starting with parallel or opposed spins."]}, "run_times": {"relaxation_and_ground_state": ["Our DFT code, r²SCAN single point, 10 runs: from 7 s (6 atoms, 160 k-points, light settings) to 40 s (12 atoms, 80 k-points, spin-polarised, light settings) on 4 vCPUs (AMD EPYC), summing to 3.5 min.", "Our DFT code, r²SCAN relaxation, 2 runs (6 atoms): 13 s (192 k-points, 9 steps) and 15 s (384 k-points, 6 steps) on 16 vCPUs (AMD EPYC).", "Our DFT code, r²SCAN single point with band energies (6 atoms, 180 k-points, bands at 182 k-points): 12 s on 16 vCPUs (AMD EPYC).", "Our DFT code, r²SCAN single point with density of states (6 atoms, 5×5×5 k-mesh, 10×10×10 k-mesh for the density of states): 7 s on 16 vCPUs (AMD EPYC).", "Our DFT code, r²SCAN+SOC single point with density of states (6 atoms, 5×5×5 k-mesh, 10×10×10 k-mesh for the density of states): 15 s on 16 vCPUs (AMD EPYC).", "Together these used 30 vCPU-minutes."]}}